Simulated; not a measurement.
{"formula": "MgCr2O4", "space_group": "Fd-3m", "property": "relaxed structure and ground state", "method": {"name": "PBE+U (U = 2.8 eV on Cr)", "program": "dft", "in_general": "The crystal is relaxed with density functional theory in a plane-wave PAW code, using PBE+U, with spin. That is PBE, a GGA functional, with Dudarev's U of 2.4 eV on V, 2.8 eV on Cr, 3.9 eV on Mn, 3.5 eV on Fe, 3.32 eV on Co, 6.2 eV on Ni, 4.38 eV on Mo and 6.2 eV on W. DFT starts from a learned potential's guess (PET-MAD or PET-OMat) where that lies near the starting structure, and from the starting structure too where the guess goes far. A few collinear magnetic orders are tried wherever a moment survives, and the relaxation keeps the starting symmetry unless such an order, or an order of the orbitals, lowers it. All this is at 0 K, for perfectly ordered crystals, without zero-point energy, spin–orbit coupling or long-range dispersion forces. Each U acts on the metal's d orbitals, made orthogonal to its neighbours' orbitals. The values are those that Wang et al. use (2021, Sci. Rep. 11, 15496), but we refitted V's, Cr's and Fe's to measured enthalpies, since theirs act on other orbitals and are too strong on these. With a U the d electrons can settle in several states. So where a magnetic ion's electrons have a choice of orbitals, or a magnet has little or no gap, the DFT code searches for the lowest state within the cell. Where its orbitals have less symmetry than the crystal, the atoms are free to follow.", "caveats": ["The reference energies of O₂, F₂, Cl₂ and each metal with a U, and most values of U, were fitted to measured formation enthalpies, which may have included this crystal's."]}, "structure": {"origin_choice": 2, "cell": {"a": 8.433}, "sites": [["Mg", "8a", 0.125, 0.125, 0.125], ["Cr", "16d", 0.5, 0.5, 0.5], ["O", "32e", 0.2611, 0.2611, 0.2611]], "relaxed_in": "PBE+U (U = 2.8 eV on Cr)", "starting_structure": "a measured one from the Crystallography Open Database", "before_relaxation": {"space_group": "Fd-3m", "origin_choice": 2, "cell": {"a": 8.327}, "sites": [["Mg", "8a", 0.125, 0.125, 0.125], ["Cr", "16d", 0.5, 0.5, 0.5], ["O", "32e", 0.2589, 0.2589, 0.2589]]}}, "values": {"volume_Å3_per_atom": 10.71, "density_g_per_cm3": 4.26, "formation_energy_eV_per_atom": -2.581, "band_gap_eV": 2.97, "least_direct_gap_eV": 2.97, "magnetic_order": "antiferromagnetic", "net_spin_moment_μB_per_formula_unit": 0.0, "largest_atomic_spin_moment_μB": 2.47}, "measured": ["Measured at an unlisted temperature: a = 8.329 Å (Tarantino et al., IUCrJ, 2016; COD 1543900). The relaxed volume is 3.8% larger. In the measured cell, the relaxed fractional coordinates put every atom within 0.01 Å of its measured place.", "The calculation began from the structure of COD 1533115 (Ehrenberg et al., Powder Diffraction 17, 230, 2002)."], "notes_on_the_results": {"notes": ["Relaxed MgCr₂O₄: space group Fd-3m, 14 atoms in the primitive cell, 10.71 Å³ per atom, 4.26 g/cm³", "Neighbours: Mg has 4 O at 1.99 Å [MgO₄ tetrahedron]. Cr has 6 O at 2.02 Å [CrO₆ octahedron, angles 85 to 95°]. O has 1 Mg at 1.99 Å and 3 Cr at 2.02 Å. The shortest Cr–Cr distance is 2.98 Å, Mg–Cr 3.50 Å and Mg–Mg 3.65 Å.", "Formation energy: −2.581 eV per atom, from hcp Mg (space group P6_3/mmc), Cr's fitted energy and O₂'s fitted energy.", "Magnetism: antiferromagnetic, with no net moment. Spins are opposed in 2/3 of the Cr–Cr pairs at 2.98 Å. The spins form (210) layers 0.9 Å apart, two up and two down. The moments within atomic spheres, whose radii are about 0.4 of each atom's shortest bond and so grow with it, are Cr ±2.47 μB.", "This is the lowest state found from six collinear starts. On the structure relaxed from parallel spins, rougher runs with fewer k-points give the states these energies in meV per Cr, by the share of Cr–Cr pairs that are opposed: this order (2/3 at 2.99 Å and 1/3 at 5.17 Å), −17.1; 2/3 at 2.99 Å and 2/3 at 5.17 Å, −15.3; half at 2.99 Å and half at 5.17 Å, −11.6; 1/3 at 2.99 Å and 2/3 at 5.17 Å, −9.0; parallel, 0. With each relaxed and with the full k-points, this state lies 19.6 meV per Cr below parallel spins. In the rougher runs, another order has nearly this one's energy, and a gap in PBE+U that is about 0.3 eV narrower. The list leaves out the state without moments, which lies at +2691.", "This order strains the crystal by up to 0.3% and shifts atoms by up to 0.01 Å, which is averaged out in the structure above.", "Occupations of the d shells' natural orbitals, out of 1 for each spin, with U = 2.8 eV on Cr: Cr, majority 0.99 × 3, 0.33, 0.32 and minority 0.24 × 2, 0.08 × 3.", "Band gap (PBE+U): 2.97 eV, direct. That is in the zone of the magnetic cell, which is twice as large as the crystal's primitive cell and folds its bands."]}, "run_times": {"this_calculation": ["The learned potential PET-OMat, first guess at the structure, which DFT may not use (14 atoms): 10 s on 4 vCPUs (Intel Xeon).", "PBE+U single point, 8 runs (spin-polarised): from 3 s (14 atoms, 4×4×4 k-mesh, light settings) to 7 s (28 atoms, 32 k-points, light settings) on 4 vCPUs (AMD EPYC), summing to 39 s.", "PBE+U single point (28 atoms, 216 k-points, spin-polarised): 23 s on 16 vCPUs (AMD EPYC).", "PBE+U relaxation, 2 runs (14 atoms, 4×4×4 k-mesh, spin-polarised, 5 steps): 7 s each on 4 vCPUs (AMD EPYC).", "PBE+U relaxation (28 atoms, 36 k-points, spin-polarised, 5 steps): 15 s on 16 vCPUs (Intel Xeon).", "PBE+U single point (14 atoms, 4×4×4 k-mesh, light settings): 1 s on 4 vCPUs (AMD EPYC).", "PBE+U single point with band energies, 3 runs (28 atoms, 216 k-points, spin-polarised): from 14 s (bands at 19 k-points) to 48 s (bands at 64 k-points) on 16 vCPUs, summing to 83 s.", "Together these used 37 vCPU-minutes."]}}